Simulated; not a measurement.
{"formula": "Li4Ni7O14", "space_group": "P-1", "property": "magnetic ground state among collinear orders", "method": {"name": "r²SCAN+U (U = 2.4 eV on Ni)", "program": "dft", "known_error": "On oxides and halides with a U in our tests, it told rightly whether a magnet has a net moment or is an antiferromagnet in 158 of 184, missed measured ordered moments by 0.3 μB on average, and gave an order to 10 of 11 that really have none. Its competing phases and elements may have used any of our builds. Put on one zero, their energies agreed within 0.13 meV per atom in nine of ten, but about one magnetic run in fifty ended in another state."}, "notes": ["The moments are spins alone, and a site's is that within a sphere whose radius is about 0.4 of its atom's shortest bond.", "A label such as Ni3 counts that element's sites, in the structure's order.", "In our tests on oxides, the gap in r²SCAN with a U missed measured ones by 0.5 eV on average, and was about as often too wide as too narrow."], "caution": "Some of these results are doubtful; see the notes after them.", "structure": {"cell": {"a": 4.888, "b": 6.388, "c": 7.582, "alpha": 87.72, "beta": 79.53, "gamma": 83.7}, "sites": [["Li", "2i", 0.0746, 0.8572, 0.3598], ["Li", "2i", 0.2225, 0.5753, 0.0746], ["Ni", "1a", 0, 0, 0], ["Ni", "2i", 0.1386, 0.7118, 0.7201], ["Ni", "2i", 0.288, 0.4242, 0.4311], ["Ni", "2i", 0.4312, 0.1384, 0.1435], ["O", "2i", 0.0128, 0.4558, 0.6743], ["O", "2i", 0.0878, 0.266, 0.054], ["O", "2i", 0.1651, 0.1681, 0.3775], ["O", "2i", 0.2236, 0.9775, 0.7723], ["O", "2i", 0.3079, 0.8857, 0.0958], ["O", "2i", 0.3725, 0.6884, 0.4945], ["O", "2i", 0.4504, 0.6062, 0.8209]], "relaxed_in": "r²SCAN+U (U = 2.4 eV on Ni)", "starting_structure": "a calculated one from the Materials Project"}, "values": {"magnetic_order": "antiferromagnetic", "kind_of_order_is_decided_in_this_method": true, "net_moment_μB_per_formula_unit": 0.0, "site_moments_μB": {"Ni3": [0.96, -0.96], "Ni4": [0.95, -0.95], "O1": [0.14, -0.14], "O2": [0.04, -0.04], "O3": [0.08, -0.08], "O4": [0.04, -0.04], "O5": [0.09, -0.09], "O7": [0.16, -0.16]}, "list_of_orders": [{"order": "spins opposed in none of the Ni3–Ni3 pairs at 2.76 Å, all of the Ni4–Ni4 pairs at 2.80 Å, all of the Ni3–Ni4 pairs at 2.84 Å, all of the Ni3–Ni3 pairs at 2.89 Å and all of the Ni3–Ni4 pairs at 4.98 Å", "energy_meV_per_magnetic_atom": -4.8}, {"order": "the ground state's order (spins opposed in all of the Ni3–Ni3 pairs at 2.76 Å, all of the Ni4–Ni4 pairs at 2.80 Å, all of the Ni3–Ni4 pairs at 2.84 Å, all of the Ni3–Ni3 pairs at 2.89 Å and none of the Ni3–Ni4 pairs at 4.98 Å)", "energy_meV_per_magnetic_atom": -4.8}, {"order": "spins opposed in none of the Ni3–Ni3 pairs at 2.76 Å, all of the Ni4–Ni4 pairs at 2.80 Å, all of the Ni3–Ni4 pairs at 2.84 Å, all of the Ni3–Ni3 pairs at 2.89 Å and none of the Ni3–Ni4 pairs at 4.98 Å", "energy_meV_per_magnetic_atom": -4.6}, {"order": "parallel spins", "energy_meV_per_magnetic_atom": 0}]}, "ground_state": {"method": "r²SCAN+U", "program": "dft", "energy_above_hull_meV_per_atom": 39}, "notes_on_the_results": {"notes": ["By their coarse meshes of k-points, the list's energies can be several meV off.", "Spins are opposed in all of the Ni3–Ni3 pairs at 2.76 Å and in all of the Ni4–Ni4 pairs at 2.80 Å. The spins form alternating (001) layers, 1.0 to 2.1 Å apart.", "This is the lowest state found from 35 collinear starts. The list's distances and energies, per magnetic atom, are from rougher runs with fewer k-points, on the structure relaxed from parallel spins. With the full k-points, and relaxed only where that promised a gain, this state lies 4.8 meV per magnetic atom below parallel spins. Relaxing this order promised next to no gain, so its structure is the one to which the parallel start relaxed. The order that is lowest in the list has no final run to set against this one, so the pattern of the opposed spins is in doubt. In rougher runs, whose k-points may differ, another magnetic order lies only 2.6 meV per magnetic atom above the one that is given, and has a gap in r²SCAN+U that is about 0.4 eV narrower. The list leaves out further states, from −4.2 up. The atoms that count as magnetic here are 4/7 of the Ni.", "The electrons with a U may settle in several states, and this is the lowest that a search found in this cell."]}}